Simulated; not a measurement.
{"formula": "PbAl12O19", "space_group": "P6_3/mmc", "property": "spin–orbit splittings at the band edges", "method": {"name": "r²SCAN with spin–orbit coupling", "program": "dft", "known_error": "In our tests on 11 semiconductors with no atom heavier than tellurium, r²SCAN's split-off energies were typically 5% under the measured ones (in Carrier and Wei, arXiv:cond-mat/0403409), while its gaps are usually too narrow, and its spin splittings have had only one test against measurement (Sakano et al., arXiv:1205.3005)."}, "notes": ["The bands, and so the gap, were made self-consistent with spin–orbit coupling, with no atom moved.", "The crystal has an inversion, which with time reversal keeps every level twofold, so no band's spins are split.", "The remaining notes are on the crystal's structure and ground state.", "The gap in r²SCAN is typically 20 to 30% too narrow, by our tests.", "With spin–orbit coupling a gap in r²SCAN is usually too narrow, so it needn't be nearer the real one than the gap without."], "caution": "The crystal's structure or ground state is in some doubt; see the notes after the results.", "structure": {"cell": {"a": 5.579, "c": 21.957}, "sites": [["Pb", "2c", "1/3", "2/3", 0.25], ["Al", "2a", 0, 0, 0], ["Al", "2b", 0, 0, 0.25], ["Al", "4f", "1/3", "2/3", 0.5285], ["Al", "4f", "1/3", "2/3", 0.6904], ["Al", "12k", 0.168, 0.336, 0.1085], ["O", "4e", 0, 0, 0.1494], ["O", "4f", "1/3", "2/3", 0.0541], ["O", "6h", 0.8179, 0.6358, 0.25], ["O", "12k", 0.1547, 0.3094, 0.5519], ["O", "12k", 0.4986, 0.9972, 0.1474]], "relaxed_in": "r²SCAN", "starting_structure": "a calculated one from the Materials Cloud three-dimensional crystals database, as copied in the data set Massive Atomic Diversity"}, "values": {"r²SCAN_gap_without_the_coupling_eV": 5.11, "r²SCAN_gap_with_the_coupling_eV": 4.46, "valence_top_at": "K", "conduction_bottom_at": "M", "valence_spin_splitting_meV": 0, "valence_spin_splitting_coefficient_α_eV_Å": 0, "conduction_spin_splitting_meV": 0, "conduction_spin_splitting_coefficient_α_eV_Å": 0}, "ground_state": {"method": "r²SCAN", "program": "dft", "energy_above_hull_meV_per_atom": 6, "magnetic_order": "none"}, "notes_on_the_results": {"notes": ["Without the coupling, neither edge is a threefold level that lies clear of the other bands, so no split-off energy is given.", "The remaining notes are on the crystal's structure and ground state.", "The ground state's band edges weren't searched for again with spin–orbit coupling, so its gap with that may be too wide."]}, "run_times": {"this_property": ["r²SCAN+SOC single point with band energies (64 atoms, 32 k-points, with a search for the band edges over many further k-points): 40 s on 16 vCPUs (AMD EPYC)."]}}